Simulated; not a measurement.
{"formula": "Cs3K2NpO6", "space_group": "C2/m", "property": "refractive index and optical absorption", "method": {"name": "r²SCAN by independent particles, moved to HSE06's gap, without excitons, local fields, phonons or spin–orbit coupling", "program": "dft", "known_error": "In our tests on 54 crystals with direct gaps over 1.2 eV, it missed the refractive index measured below the gap by 3% on average, while Abbe numbers were about a quarter too high, and absorption near the edge was often only half the measured."}, "notes": ["The onsets share the error of HSE06's gap. In our three tests on gaps that end in an empty f level, HSE06 without spin–orbit coupling lay 0 to 1.1 eV above the measured optical gap.", "Coordinates of k are in the reciprocal axes of the conventional cell.", "The remaining notes are on the crystal's structure and ground state.", "Where empty 5f levels set the gap, that in r²SCAN can be far narrower than a hybrid functional's, and we haven't tested it against measurement.", "With spin–orbit coupling a gap in r²SCAN is usually too narrow, so it needn't be nearer the real one than the gap without."], "caution": "Some of these results are doubtful; see the notes after them.", "values": {"refractive_index_at_long_wavelengths": 1.84, "electronic_permittivity": 3.4, "refractive_index_at_589_nm": 1.89, "refractive_index_at_589_nm_by_polarisation": {"along a": 1.88, "along b": 1.88, "perpendicular to the ab plane": 1.91}, "birefringence_at_long_wavelengths": 0.03, "birefringence_at_589_nm": 0.035, "abbe_number": 25, "onset_of_direct_absorption_at_1_per_μm_eV": 4.27, "onset_above_band_gap_eV": 0.99, "onset_of_direct_absorption_at_10_per_μm_eV": 4.43, "direct_absorption_at_589_nm_per_μm": 0, "efficiency_of_an_ideal_solar_cell_0.5_μm_thick_by_direct_absorption_percent": 0.2}, "structure": {"cell": {"a": 6.655, "b": 11.506, "c": 6.906, "beta": 107.85}, "sites": [["Cs", "2a", 0, 0, 0], ["Cs", "4g", 0, 0.3268, 0], ["K", "4h", 0, 0.1661, 0.5], ["Np", "2d", 0, 0.5, 0.5], ["O", "4i", 0.313, 0, 0.6868], ["O", "8j", 0.1843, 0.3754, 0.6756]], "relaxed_in": "r²SCAN", "starting_structure": "a calculated one from the Alexandria database"}, "ground_state": {"method": "r²SCAN", "program": "dft", "energy_above_hull_meV_per_atom": 7, "magnetic_order": "none"}, "notes_on_the_results": {"notes": ["Every transition is moved up by 1.72 eV, which makes the least direct gap 3.30 eV, as in HSE06. That is also its band gap, to within 0.02 eV.", "The transition across r²SCAN's least direct gap, at the zone-boundary point k = (0.5, 0.5, −0.5), is forbidden or nearly so: its Kane energy 2|p|²/m is under 0.01 eV. No transition at that point up to 3.0 eV higher has a mean Kane energy of 1 eV.", "Direct absorption that is under 1 per μm, but can still matter in a thick piece, begins at the least direct gap of 3.30 eV.", "The polarisations' onsets lie close together: their spread, from where one reaches 1 per μm to where all do, is 0.05 eV.", "Up to 10 eV, the mean ε₂, smoothed by 0.1 eV, has 5 peaks, of which the lowest in energy and the most prominent are 5.1 at 4.7 eV, 5.0 at 7.3 eV, 5.6 at 8.3 eV and 2.1 at 9.2 eV.", "The shift exceeds the gap that it corrects, so the strength of the absorption near the edge is uncertain. With an empty 5f shell, the real absorption can begin far under HSE06's gap. UO₃'s begins about 1 eV under it (Wei et al., Chem. Sci. 16, 6744, 2025), and uranyl salts absorb from 2.5 eV (Skrodzki et al., Sci. Rep. 8, 11629, 2018), though our HSE06 gives UO₂F₂ a gap of 5.0 eV. If p, d or f levels of Np form a band edge, spin–orbit coupling mixes them, which can brighten a weak or forbidden transition, though not one that parity forbids. r²SCAN misplaces the f levels of Np, so the transitions from or to them are unreliable.", "Spin–orbit coupling, which is left out, narrows the least direct gap by 0.38 eV, and may move the onsets by as much. A solar cell's efficiency could be far from this one."]}, "run_times": {"this_property": ["HSE06 single point with band energies (12 atoms, 36 k-points, bands at 4 k-points): 51 s on 16 vCPUs (AMD EPYC).", "r²SCAN single point with independent-particle optics, 2 runs (12 atoms, 84 k-points): 32 s (1 k-point for the optics, 32 empty bands) and 7.0 min (61 empty bands, k·p interpolation between the k-points) on 4 vCPUs (Intel Xeon).", "Together these used 44 vCPU-minutes."]}}